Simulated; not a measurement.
{"formula": "Sr2MgAu3Ga4", "space_group": "P-4m2", "property": "Mössbauer parameters", "of": {"nucleus": "197Au"}, "method": {"name": "r²SCAN", "program": "dft", "known_error": "Those of linear gold(I) were 11 to 38% too small, and those of square-planar gold(III) up to 1.9 mm/s off, most of all where the measured one is near zero."}, "notes": ["Spin–orbit coupling is left out, which can move the gradients at and beside Au. In our tests it moved some heavy elements' by next to nothing, and Bi's in Bi₂Se₃ by over half.", "The line was fitted to shifts from −1.47 to +2.45 mm/s, so one outside that range may be further off."], "caution": "Some of these results are doubtful; see the notes after them.", "structure": {"cell": {"a": 4.407, "c": 11.162}, "sites": [["Sr", "2g", 0, 0.5, 0.2563], ["Mg", "1a", 0, 0, 0], ["Au", "1b", 0.5, 0.5, 0], ["Au", "2g", 0, 0.5, 0.6281], ["Ga", "1c", 0.5, 0.5, 0.5], ["Ga", "1d", 0, 0, 0.5], ["Ga", "2g", 0, 0.5, 0.8597]], "relaxed_in": "r²SCAN", "starting_structure": "a calculated one from the Alexandria database"}, "values": {"sites": {"Au1": {"isomer_shift_mm_per_s": null, "quadrupole_splitting_mm_per_s": -0.15}, "Au2": {"isomer_shift_mm_per_s": null, "quadrupole_splitting_mm_per_s": -0.4, "Vzz_1e21_V_per_m2": -3.51, "asymmetry": 0.65, "Vzz_axis": "along c (towards a neighbouring Ga)"}}}, "ground_state": {"method": "r²SCAN", "program": "dft", "energy_above_hull_meV_per_atom": 58, "magnetic_order": "none"}, "notes_on_the_results": {"notes": ["The parameters are for atoms at rest. Velocities are for the γ ray of 77.3 keV. The splitting has the sign of eQVzz, for the ground level's tabulated quadrupole moment Q of +547 mb (Stone, IAEA, INDC(NDS)-0833, 2021). A site's number counts its element's sites in the structure's order.", "At Au1 the isomer shift comes out as +3.46 mm/s.", "At Au1, a coarser mesh of k-points changes the quadrupole splitting by 0.07 mm/s.", "So its gradient, in 10²¹ V/m², isn't given as a value: Vzz = −1.37 along c and η = 0.", "At Au2 the isomer shift comes out as +4.78 mm/s.", "By Löwdin's projections in the DFT code, Au1's d orbitals hold 9.62 electrons, and dxy + dx²−y² − (dxz + dyz)/2 − dz² is +0.02, with z along the axis of Vzz; Au2's d orbitals hold 9.55 electrons, and dxy + dx²−y² − (dxz + dyz)/2 − dz² is −0.01, with z along the axis of Vzz. These counts move charge from anions to cations, so they compare only between sites with like neighbours, and to about 0.03 electron. A positive imbalance makes Vzz more positive, but uneven p orbitals, which aren't counted, often outweigh it.", "The isomer shift is against a source in Pt, from the density at the nucleus by a straight line that is fitted to the measured shifts of 12 sites. It misses those by nearly a fifth of their range, so the shift isn't given as a value."]}, "run_times": {"this_property": ["r²SCAN single point with electric field gradients (10 atoms, 1,960 k-points): 2.6 min on 4 vCPUs (Intel Xeon).", "r²SCAN single point with electric field gradients on a coarser k-mesh as a check (10 atoms, 800 k-points): 37 s on 4 vCPUs (Intel Xeon).", "r²SCAN single point (10 atoms, 384 k-points): 45 s on 4 vCPUs (AMD EPYC).", "Together these used 16 vCPU-minutes."]}}